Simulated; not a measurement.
{"formula": "C7H13FeNO9", "space_group": "P-1", "property": "magnetic ordering temperature, exchange couplings and magnons", "method": {"name": "r²SCAN+U+rVV10 (U = 2.5 eV on Fe) fit to collinear orders' energies, with a classical Monte Carlo", "program": "The DFT code and UppASD 6.0.2", "known_error": "On oxides and fluorides with a U it was mostly too low, and came within a quarter of the measured ordering temperature for 7 of 9 in our first test but only 1 of 11 in a second, where it gave 0.1 to 2 times the measured one, and it was far too high for a ferromagnetic iodide."}, "notes": ["These values belong to the calculated collinear order, which may well not be the real one, and another order would have others.", "The couplings are from the energies of collinear orders, with the relaxed crystal held. 15 runs were made, in cells of up to 124 atoms. The k-meshes have 12 to 24 points.", "The Curie–Weiss temperature is much rougher than an ordering temperature, and can have the wrong sign where couplings compete.", "With the same couplings, quantum spins S would have mean-field and Curie–Weiss temperatures (S + 1)/S times as large as these classical ones.", "With a U the couplings and magnons may still be too strong. Classical spins order too low, which can hide that in the temperature.", "An element's sites are numbered as they come in the structure.", "The remaining notes are on the crystal's structure and ground state.", "In our tests on oxides, the gap in r²SCAN with a U missed measured ones by 0.5 eV on average, and was about as often too wide as too narrow.", "r²SCAN+U+rVV10 can choose the wrong magnetic order, or give one to a crystal that really has none."], "caution": "Some of these results are doubtful; see the notes after them.", "structure": {"cell": {"a": 6.989, "b": 9.016, "c": 8.962, "alpha": 89.27, "beta": 99.72, "gamma": 107.84}, "sites": [["N", "2i", 0.1031, 0.2483, 0.9666], ["H", "2i", 0.01, 0.5459, 0.3334], ["H", "2i", -0.0702, 0.1417, 0.302], ["H", "2i", 0.0677, 0.772, 0.5518], ["H", "2i", 0.2276, 0.672, 0.8381], ["H", "2i", 0.202, 0.1466, 0.4963], ["H", "2i", 0.3548, 0.566, 0.4464], ["H", "2i", 0.3479, 0.049, 0.8759], ["H", "2i", 0.2854, 0.336, 0.1722], ["H", "2i", 0.304, 0.8889, 0.9539], ["H", "2i", 0.3845, 0.4927, 0.6058], ["H", "2i", 0.4224, 0.7387, 0.6338], ["H", "2i", 0.3807, 0.2141, 0.6349], ["H", "2i", 0.4024, 0.1233, 0.265], ["Fe", "1a", 0, 0, 0], ["Fe", "1f", 0.5, 0, 0.5], ["C", "2i", 0.0186, 0.2817, 0.8287], ["C", "2i", 0.0599, 0.4322, 0.7784], ["C", "2i", 0.1337, 0.8539, 0.2635], ["C", "2i", 0.1912, 0.5534, 0.875], ["C", "2i", 0.2255, 0.3654, 0.0599], ["C", "2i", 0.273, 0.5209, 0.0196], ["C", "2i", 0.4048, 0.6503, 0.1311], ["O", "2i", 0.021, 0.2175, 0.3794], ["O", "2i", 0.1582, -0.0115, 0.2099], ["O", "2i", 0.2366, 0.9573, 0.8954], ["O", "2i", 0.2326, 0.8281, 0.3853], ["O", "2i", 0.3052, 0.1192, 0.5712], ["O", "2i", 0.3264, 0.5657, 0.5487], ["O", "2i", 0.433, 0.7878, 0.0892], ["O", "2i", 0.4579, 0.8462, 0.6787], ["O", "2i", 0.4772, 0.6137, 0.2602]], "relaxed_in": "r²SCAN+U+rVV10 (U = 2.5 eV on Fe)", "starting_structure": "a measured one from the Crystallography Open Database"}, "values": {"curie_temperature_K": null}, "ground_state": {"method": "r²SCAN+U+rVV10", "program": "dft", "energy_above_hull_meV_per_atom": 100, "magnetic_order": "ferrimagnetic", "kind_of_order_is_decided_in_this_method": false}, "notes_on_the_results": {"notes": ["The fit is too poor for any of the figures below to be given as a value. Such a misfit comes from couplings of more than two spins, from orbitals that are filled differently in different orders, or from longer couplings than could be fitted.", "They are fitted to E = −Σ J e·e over pairs of unit vectors, so a positive J favours parallel spins. There are 7 couplings, out to 9.0 Å, which take in those of longer bonds. Of the couplings, 5 are too small to tell from none, and taken as none. The fit misses the energies by 0.01 meV per spin, where those energies span 0.17 meV per spin. The spins are Fe1 4.0 and Fe2 4.0 μB, by the orders' net moments.", "The chief couplings in meV, each with the first atom's number of such neighbours and how their spins lie: Fe1–Fe2 −0.06 (2 at 5.20 Å, opposed); Fe1–Fe1 −0.05 (2 at 9.02 Å, parallel).", "All of one atom's couplings add up to: Fe1 +0.01, Fe2 +0.11 meV. In such a sum each counts as positive where it favours this order. In the model, parallel spins lie 0.11 meV per spin above this order, with the structure held.", "Cooled in UppASD, the model ends in a spiral or canted state, 0.05 meV per spin below this order. That gain is 64.0% of the cooled state's energy. In that state the Fe1–Fe1 pairs at 9.02 Å that are parallel in this order have a mean cosine of −1.00.", "In a classical Monte Carlo (UppASD) the cooled state orders at 0.25 K, against 0.67 K in mean field. That state isn't the collinear order that was calculated. In one direction its order has next to no stiffness, since its layers or chains are hardly coupled or since couplings cancel, and a lone layer or chain of such spins never quite orders. So the Monte Carlo's figure is only an estimate: the temperature at which the order spreads across the finite sample that was simulated, or across one of its layers. Whether and where the real crystal orders would depend on its anisotropy and on quantum fluctuations, which are left out. The Curie–Weiss temperature is −0.63 K.", "The remaining notes are on the crystal's structure and ground state.", "Its volume ends 7% smaller and its cell's c ends 8% shorter than in the measured structure from which it began. The calculation leaves out thermal and zero-point expansion.", "The magnetic order is undecided, since the lowest states are too close to rank with confidence. Its opposed Fe moments are equal, as in an antiferromagnet, and it counts as ferrimagnetic only because no symmetry relates their sites."]}, "run_times": {"this_property": ["r²SCAN+U+rVV10 single point, 15 runs (spin-polarised): from 26 s (62 atoms, 24 k-points) to 81 s (124 atoms, 12 k-points) on 16 vCPUs (AMD EPYC), summing to 15 min.", "UppASD, classical Heisenberg Monte Carlo temperature scan with the model's ground state (2 spins and 3 couplings per cell, supercells of some thousands of spins): 38 s on 16 vCPUs (AMD EPYC).", "Together these used 4.1 vCPU-hours."]}}